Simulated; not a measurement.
{"material": "amorphous Al₁O₁.₀₉N₀.₂₇ on GaN", "family": "amorphous insulators on GaN and silicon carbide", "design": {"channel": "GaN", "host": "Al", "guest": null, "share": 0.5, "nitrogen": 0.2}, "what": "one periodic stack of amorphous Al₁O₁.₀₉N₀.₂₇ and GaN(0001), with two interfaces", "formula": "Al57Ga120H18N137O69", "method": "Quenched from the melt with the learned potential PET-MAD, and partly relaxed in r²SCAN with the channel's inner planes held. The barriers use this stack's line-up, HSE06 edges for the channel, and dielectric-dependent PBE0 edges for the vibrating glass. The channel is two mirrored halves, whose backs are capped with hydrogen and face each other across a gap.", "check_against_measurements": {"summary": "Barriers for holes were compared with 18 photoemission values from three groups, mostly of simple oxides on GaN. A change of insulator within one group's values was 0.63 eV off, against 1.03 eV for predicting no change, but among the metal oxides alone it was hardly better than predicting no change. Barriers for electrons failed the same check (1.6 eV off, no better than no change), and oxynitrides, the interface's own dipole and the other properties are unchecked.", "properties": {"barrier for holes": {"bar": "missed, with an error in a change of 0.63 eV, where 0.5 was allowed and predicting no change gives 1.03", "least_change_taken_as_resolved": "0.65 eV"}}, "failed": {"barrier for electrons": "an error in a change of 1.63 eV, against a bar of 0.50 and 1.60 for predicting no change"}}, "known_limit": "Against 12 measured cases on GaN and SiC, ten of this method's conduction edges were within about 0.8 eV, as often high as low. MgO's was about 3 eV too low, and that of an oxide of Al and Ti 1.5 eV too high. So a change in the barrier for electrons between insulators was no better than predicting none.", "caveats": ["By our own rule, a cell is partly crystallised if its cations' strongest Bragg peak is over half a perfect crystal's. Glassy ones have 0.15 to 0.4 of it, and some lie between.", "The hybrid's gaps of these glasses can miss those of real films by about 2 eV either way. Silica's is 9.9 eV against a measured 8.9 (Afanas'ev and Stesmans, 2000), and MgO's barriers on GaN are 2.3 eV for holes and 0.1 for electrons, against a measured 1.2 and 2.8 (Supardan and colleagues, 2019)."], "against_photoemission": "This very pair wasn't compared. In the check's Al₂O₃ on GaN, the insulator's conduction edge over the channel's valence edge is 0.13 eV above the median of 3 series of measurements (whose values span 0.8 eV), and the barrier for holes is within 0.1 eV of the median of 2 series of measurements (whose values span 0.8 eV). Nitrogen moves the valence edge, and this design may miss by another amount.", "quench_ps": 13.8, "partly_crystallised": false, "strongest_bragg_peak_of_the_cations": 0.247, "barriers_ev": {"electrons": 1.967, "holes": 0.804}, "r2scan_gap_at_one_k_point_ev": 0.963, "largest_force_left_ev_angstrom": 0.043, "structure_from_learned_potential": {"lattice_angstrom": [[9.567, 5.524, 0.0], [-9.567, 5.524, 0.0], [0.0, 0.0, 45.792]], "sites_fractional": [["Ga", 0.002, 0.5009, 0.61], ["Ga", 0.1705, 0.837, 0.6133], ["Ga", 0.0043, 0.0012, 0.6134], ["Ga", 0.1659, 0.3318, 0.6118], ["Ga", 0.3368, 0.6694, 0.611], ["Ga", 0.3388, 0.1758, 0.6127], ["Ga", 0.5108, 0.5067, 0.6123], ["Ga", 0.666, 0.836, 0.6118], ["Ga", 0.5036, 0.0018, 0.6131], ["Ga", 0.6713, 0.3318, 0.6112], ["Ga", 0.8383, 0.6818, 0.6143], ["Ga", 0.8366, 0.1685, 0.612], ["N", 0.169, 0.6679, 0.5976], ["N", 0.3392, 0.008, 0.6001], ["N", 0.17, 0.1675, 0.5984], ["N", 0.3376, 0.4994, 0.6002], ["N", 0.5003, 0.8363, 0.5975], ["N", 0.5071, 0.3385, 0.5985], ["N", 0.6697, 0.6717, 0.5977], ["N", 0.8363, 0.0016, 0.5995], ["N", 0.6709, 0.167, 0.5981], ["N", 0.8345, 0.5071, 0.6006], ["N", 0.0057, 0.8383, 0.5984], ["N", 0.0013, 0.3331, 0.5977], ["Ga", 0.1673, 0.6676, 0.5556], ["Ga", 0.3341, 0.0009, 0.5567], ["Ga", 0.1669, 0.1659, 0.5559], ["Ga", 0.3341, 0.4999, 0.5563], ["Ga", 0.5002, 0.834, 0.5555], ["Ga", 0.5005, 0.3338, 0.5558], ["Ga", 0.6673, 0.6673, 0.5557], ["Ga", 0.8339, 1.0, 0.5563], ["Ga", 0.667, 0.1661, 0.5556], ["Ga", 0.8332, 0.5019, 0.5565], ["Ga", 0.0007, 0.8339, 0.5562], ["Ga", 0.0, 0.3329, 0.5553], ["N", 0.0, 0.5, 0.542], ["N", 0.1667, 0.8333, 0.542], ["N", 0.0, 0.0, 0.542], ["N", 0.1667, 0.3333, 0.542], ["N", 0.3333, 0.6667, 0.542], ["N", 0.3333, 0.1667, 0.542], ["N", 0.5, 0.5, 0.542], ["N", 0.6667, 0.8333, 0.542], ["N", 0.5, 0.0, 0.542], ["N", 0.6667, 0.3333, 0.542], ["N", 0.8333, 0.6667, 0.542], ["N", 0.8333, 0.1667, 0.542], ["Ga", 0.0, 0.5, 0.4993], ["Ga", 0.1667, 0.8333, 0.4993], ["Ga", 0.0, 0.0, 0.4993], ["Ga", 0.1667, 0.3333, 0.4993], ["Ga", 0.3333, 0.6667, 0.4993], ["Ga", 0.3333, 0.1667, 0.4993], ["Ga", 0.5, 0.5, 0.4993], ["Ga", 0.6667, 0.8333, 0.4993], ["Ga", 0.5, 0.0, 0.4993], ["Ga", 0.6667, 0.3333, 0.4993], ["Ga", 0.8333, 0.6667, 0.4993], ["Ga", 0.8333, 0.1667, 0.4993], ["N", 0.1667, 0.6667, 0.4853], ["N", 0.3333, 1.0, 0.4853], ["N", 0.1667, 0.1667, 0.4853], ["N", 0.3333, 0.5, 0.4853], ["N", 0.5, 0.8333, 0.4853], ["N", 0.5, 0.3333, 0.4853], ["N", 0.6667, 0.6667, 0.4853], ["N", 0.8333, 1.0, 0.4853], ["N", 0.6667, 0.1667, 0.4853], ["N", 0.8333, 0.5, 0.4853], ["N", 0.0, 0.8333, 0.4853], ["N", 1.0, 0.3333, 0.4853], ["Ga", 0.1667, 0.6667, 0.4426], ["Ga", 0.3333, 1.0, 0.4426], ["Ga", 0.1667, 0.1667, 0.4426], ["Ga", 0.3333, 0.5, 0.4426], ["Ga", 0.5, 0.8333, 0.4426], ["Ga", 0.5, 0.3333, 0.4426], ["Ga", 0.6667, 0.6667, 0.4426], ["Ga", 0.8333, 1.0, 0.4426], ["Ga", 0.6667, 0.1667, 0.4426], ["Ga", 0.8333, 0.5, 0.4426], ["Ga", 0.0, 0.8333, 0.4426], ["Ga", 1.0, 0.3333, 0.4426], ["N", 0.0, 0.5, 0.4286], ["N", 0.1667, 0.8333, 0.4286], ["N", 0.0, 0.0, 0.4286], ["N", 0.1667, 0.3333, 0.4286], ["N", 0.3333, 0.6667, 0.4286], ["N", 0.3333, 0.1667, 0.4286], ["N", 0.5, 0.5, 0.4286], ["N", 0.6667, 0.8333, 0.4286], ["N", 0.5, 0.0, 0.4286], ["N", 0.6667, 0.3333, 0.4286], ["N", 0.8333, 0.6667, 0.4286], ["N", 0.8333, 0.1667, 0.4286], ["Ga", 0.0, 0.5, 0.3858], ["Ga", 0.1667, 0.8333, 0.3858], ["Ga", 0.0, 0.0, 0.3858], ["Ga", 0.1667, 0.3333, 0.3858], ["Ga", 0.3333, 0.6667, 0.3858], ["Ga", 0.3333, 0.1667, 0.3858], ["Ga", 0.5, 0.5, 0.3858], ["Ga", 0.6667, 0.8333, 0.3858], ["Ga", 0.5, 0.0, 0.3858], ["Ga", 0.6667, 0.3333, 0.3858], ["Ga", 0.8333, 0.6667, 0.3858], ["Ga", 0.8333, 0.1667, 0.3858], ["N", 0.1667, 0.6667, 0.3719], ["N", 0.3333, 1.0, 0.3719], ["N", 0.1667, 0.1667, 0.3719], ["N", 0.3333, 0.5, 0.3719], ["N", 0.5, 0.8333, 0.3719], ["N", 0.5, 0.3333, 0.3719], ["N", 0.6667, 0.6667, 0.3719], ["N", 0.8333, 1.0, 0.3719], ["N", 0.6667, 0.1667, 0.3719], ["N", 0.8333, 0.5, 0.3719], ["N", 0.0, 0.8333, 0.3719], ["N", 1.0, 0.3333, 0.3719], ["H", 0.3333, 1.0, 0.3496], ["H", 0.1667, 0.1667, 0.3496], ["H", 0.3333, 0.5, 0.3496], ["H", 0.5, 0.8333, 0.3496], ["H", 0.6667, 0.6667, 0.3496], ["H", 0.6667, 0.1667, 0.3496], ["H", 0.8333, 0.5, 0.3496], ["H", 0.0, 0.8333, 0.3496], ["H", 1.0, 0.3333, 0.3496], ["Ga", 0.0019, 0.5009, 0.0004], ["Ga", 0.1666, 0.8351, 0.0013], ["Ga", 0.9989, 0.9973, 0.0019], ["Ga", 0.1759, 0.3393, 0.9994], ["Ga", 0.3332, 0.6711, 0.0022], ["Ga", 0.3296, 0.1668, 0.0014], ["Ga", 0.5048, 0.5075, 0.9992], ["Ga", 0.6645, 0.8447, 0.9978], ["Ga", 0.4995, 0.0111, 0.9972], ["Ga", 0.6674, 0.3341, 0.0009], ["Ga", 0.8343, 0.6664, 0.0004], ["Ga", 0.8418, 0.1713, 0.001], ["N", 0.166, 0.6684, 0.0151], ["N", 0.3329, 0.003, 0.0149], ["N", 0.1635, 0.1677, 0.0143], ["N", 0.3382, 0.5059, 0.015], ["N", 0.4996, 0.8416, 0.0128], ["N", 0.4993, 0.3359, 0.0131], ["N", 0.6713, 0.6775, 0.0121], ["N", 0.8332, 0.0009, 0.0143], ["N", 0.6721, 0.1692, 0.0134], ["N", 0.8341, 0.501, 0.0147], ["N", 0.9992, 0.8321, 0.0151], ["N", 0.0072, 0.3376, 0.0145], ["Ga", 0.1663, 0.6666, 0.0572], ["Ga", 0.3338, 0.0002, 0.0569], ["Ga", 0.1662, 0.1671, 0.057], ["Ga", 0.3338, 0.5004, 0.057], ["Ga", 0.5007, 0.8352, 0.0561], ["Ga", 0.5, 0.334, 0.0564], ["Ga", 0.6675, 0.6687, 0.0558], ["Ga", 0.8328, 0.9996, 0.0568], ["Ga", 0.6671, 0.1664, 0.0563], ["Ga", 0.8338, 0.5002, 0.0569], ["Ga", 1.0, 0.8328, 0.0573], ["Ga", 0.0014, 0.3341, 0.0568], ["N", 0.0, 0.5, 0.0707], ["N", 0.1667, 0.8333, 0.0707], ["N", 0.0, 0.0, 0.0707], ["N", 0.1667, 0.3333, 0.0707], ["N", 0.3333, 0.6667, 0.0707], ["N", 0.3333, 0.1667, 0.0707], ["N", 0.5, 0.5, 0.0707], ["N", 0.6667, 0.8333, 0.0707], ["N", 0.5, 0.0, 0.0707], ["N", 0.6667, 0.3333, 0.0707], ["N", 0.8333, 0.6667, 0.0707], ["N", 0.8333, 0.1667, 0.0707], ["Ga", 0.0, 0.5, 0.1134], ["Ga", 0.1667, 0.8333, 0.1134], ["Ga", 0.0, 0.0, 0.1134], ["Ga", 0.1667, 0.3333, 0.1134], ["Ga", 0.3333, 0.6667, 0.1134], ["Ga", 0.3333, 0.1667, 0.1134], ["Ga", 0.5, 0.5, 0.1134], ["Ga", 0.6667, 0.8333, 0.1134], ["Ga", 0.5, 0.0, 0.1134], ["Ga", 0.6667, 0.3333, 0.1134], ["Ga", 0.8333, 0.6667, 0.1134], ["Ga", 0.8333, 0.1667, 0.1134], ["N", 0.1667, 0.6667, 0.1274], ["N", 0.3333, 1.0, 0.1274], ["N", 0.1667, 0.1667, 0.1274], ["N", 0.3333, 0.5, 0.1274], ["N", 0.5, 0.8333, 0.1274], ["N", 0.5, 0.3333, 0.1274], ["N", 0.6667, 0.6667, 0.1274], ["N", 0.8333, 1.0, 0.1274], ["N", 0.6667, 0.1667, 0.1274], ["N", 0.8333, 0.5, 0.1274], ["N", 0.0, 0.8333, 0.1274], ["N", 1.0, 0.3333, 0.1274], ["Ga", 0.1667, 0.6667, 0.1701], ["Ga", 0.3333, 1.0, 0.1701], ["Ga", 0.1667, 0.1667, 0.1701], ["Ga", 0.3333, 0.5, 0.1701], ["Ga", 0.5, 0.8333, 0.1701], ["Ga", 0.5, 0.3333, 0.1701], ["Ga", 0.6667, 0.6667, 0.1701], ["Ga", 0.8333, 1.0, 0.1701], ["Ga", 0.6667, 0.1667, 0.1701], ["Ga", 0.8333, 0.5, 0.1701], ["Ga", 0.0, 0.8333, 0.1701], ["Ga", 1.0, 0.3333, 0.1701], ["N", 0.0, 0.5, 0.1841], ["N", 0.1667, 0.8333, 0.1841], ["N", 0.0, 0.0, 0.1841], ["N", 0.1667, 0.3333, 0.1841], ["N", 0.3333, 0.6667, 0.1841], ["N", 0.3333, 0.1667, 0.1841], ["N", 0.5, 0.5, 0.1841], ["N", 0.6667, 0.8333, 0.1841], ["N", 0.5, 0.0, 0.1841], ["N", 0.6667, 0.3333, 0.1841], ["N", 0.8333, 0.6667, 0.1841], ["N", 0.8333, 0.1667, 0.1841], ["Ga", 0.0, 0.5, 0.2269], ["Ga", 0.1667, 0.8333, 0.2269], ["Ga", 0.0, 0.0, 0.2269], ["Ga", 0.1667, 0.3333, 0.2269], ["Ga", 0.3333, 0.6667, 0.2269], ["Ga", 0.3333, 0.1667, 0.2269], ["Ga", 0.5, 0.5, 0.2269], ["Ga", 0.6667, 0.8333, 0.2269], ["Ga", 0.5, 0.0, 0.2269], ["Ga", 0.6667, 0.3333, 0.2269], ["Ga", 0.8333, 0.6667, 0.2269], ["Ga", 0.8333, 0.1667, 0.2269], ["N", 0.1667, 0.6667, 0.2408], ["N", 0.3333, 1.0, 0.2408], ["N", 0.1667, 0.1667, 0.2408], ["N", 0.3333, 0.5, 0.2408], ["N", 0.5, 0.8333, 0.2408], ["N", 0.5, 0.3333, 0.2408], ["N", 0.6667, 0.6667, 0.2408], ["N", 0.8333, 1.0, 0.2408], ["N", 0.6667, 0.1667, 0.2408], ["N", 0.8333, 0.5, 0.2408], ["N", 0.0, 0.8333, 0.2408], ["N", 1.0, 0.3333, 0.2408], ["H", 0.3333, 1.0, 0.2631], ["H", 0.1667, 0.1667, 0.2631], ["H", 0.3333, 0.5, 0.2631], ["H", 0.5, 0.8333, 0.2631], ["H", 0.6667, 0.6667, 0.2631], ["H", 0.6667, 0.1667, 0.2631], ["H", 0.8333, 0.5, 0.2631], ["H", 0.0, 0.8333, 0.2631], ["H", 1.0, 0.3333, 0.2631], ["Al", 0.3575, 0.5388, 0.9471], ["O", 0.8395, 0.2497, 0.8586], ["O", 0.7728, 0.7328, 0.7014], ["Al", 0.8073, 0.3316, 0.7392], ["O", 0.8802, 0.0162, 0.697], ["N", 0.5244, 0.0151, 0.8478], ["O", 0.0395, 0.5222, 0.8417], ["Al", 0.6713, 0.3679, 0.8018], ["Al", 0.5223, 0.5386, 0.7888], ["Al", 0.3131, 0.1542, 0.8897], ["O", 0.4923, 0.7522, 0.8525], ["Al", 0.3114, 0.9977, 0.9462], ["O", 0.6308, 0.0347, 0.7028], ["Al", 0.0023, 0.1434, 0.8911], ["O", 0.1339, 0.0216, 0.7541], ["N", 0.7815, 0.4227, 0.9079], ["O", 0.8124, 0.5348, 0.7975], ["Al", 0.9216, 0.8761, 0.6803], ["Al", 0.676, 0.1962, 0.8412], ["Al", 0.5485, 0.3858, 0.7403], ["Al", 0.0585, 0.8529, 0.7398], ["O", 0.8609, 0.6552, 0.9592], ["O", 0.8911, 0.6541, 0.8602], ["O", 0.3519, 0.8357, 0.6968], ["Al", 0.3544, 0.0053, 0.8408], ["Al", 0.5146, 0.8698, 0.8229], ["N", 0.4582, 0.2972, 0.9136], ["O", 0.7504, 0.8873, 0.7472], ["O", 0.6784, 0.358, 0.7556], ["O", 0.3141, 0.6623, 0.9607], ["N", 0.1662, 0.8152, 0.653], ["Al", 0.9823, 0.1566, 0.6719], ["Al", 0.9515, 0.626, 0.7746], ["Al", 0.0805, 0.1159, 0.7793], ["Al", 0.3612, 0.1996, 0.7936], ["Al", 0.14, 0.607, 0.7356], ["O", 0.5277, 0.3494, 0.7037], ["N", 0.2564, 0.828, 0.8589], ["O", 0.1437, 0.2958, 0.6517], ["Al", 0.7359, 0.728, 0.7389], ["O", 0.3358, 0.7764, 0.806], ["O", 0.0939, 0.585, 0.6987], ["N", 0.6711, 0.9494, 0.8024], ["Al", 0.5973, 0.6648, 0.852], ["Al", 0.6514, 0.6881, 0.6716], ["N", 0.2118, 0.203, 0.8102], ["Al", 0.768, 0.0205, 0.7244], ["Al", 0.1695, 0.3439, 0.7215], ["Al", 0.968, 0.4123, 0.684], ["O", 0.9583, 0.9464, 0.9616], ["O", 0.6844, 0.1579, 0.9157], ["O", 0.0089, 0.0206, 0.6538], ["O", 0.1933, 0.4152, 0.8548], ["Al", 0.0148, 0.3397, 0.8403], ["Al", 0.3004, 0.3803, 0.8314], ["Al", 0.4809, 0.4571, 0.8934], ["Al", 0.5442, 0.3541, 0.6672], ["O", 0.5368, 0.001, 0.653], ["Al", 0.9938, 0.8189, 0.9452], ["N", 0.712, 0.3862, 0.8434], ["N", 0.2042, 0.3604, 0.9574], ["O", 0.6526, 0.5932, 0.885], ["O", 0.8724, 0.9994, 0.9084], ["N", 0.5604, 0.5635, 0.7486], ["O", 0.2853, 0.1363, 0.9611], ["Al", 0.4834, 0.8206, 0.6716], ["Al", 0.1648, 0.6698, 0.9462], ["Al", 0.0304, 0.3413, 0.9461], ["O", 0.0597, 0.7022, 0.8055], ["N", 0.192, 0.2181, 0.9009], ["O", 0.8436, 0.1832, 0.654], ["O", 0.7994, 0.3244, 0.6996], ["N", 0.1594, 0.8304, 0.9596], ["Al", 0.187, 0.4188, 0.7783], ["O", 0.6709, 0.2066, 0.8015], ["Al", 0.654, 0.0673, 0.7777], ["O", 0.3456, 0.0492, 0.7091], ["N", 0.4876, 0.0474, 0.9573], ["Al", 0.1946, 0.3925, 0.8926], ["Al", 0.7454, 0.4992, 0.876], ["O", 0.3842, 0.243, 0.7545], ["Al", 0.0722, 0.0692, 0.8344], ["O", 0.9538, 0.9838, 0.8029], ["O", 0.6903, 0.3603, 0.9612], ["O", 0.648, 0.29, 0.6522], ["Al", 0.8376, 0.2942, 0.8962], ["Al", 0.2684, 0.1333, 0.7279], ["Al", 0.7712, 0.8721, 0.8132], ["O", 0.9015, 0.1765, 0.9616], ["O", 0.7874, 0.163, 0.7492], ["O", 0.8963, 0.7286, 0.7535], ["O", 0.99, 0.8077, 0.9069], ["O", 0.025, 0.4978, 0.65], ["O", 0.5129, 0.3715, 0.799], ["Al", 0.6097, 0.2706, 0.9277], ["Al", 0.8995, 0.5516, 0.8317], ["O", 0.483, 0.8625, 0.9096], ["Al", 0.5826, 0.9874, 0.9342], ["O", 0.1215, 0.2591, 0.7561], ["O", 0.0035, 0.1604, 0.8526], ["O", 0.2748, 0.9947, 0.9081], ["O", 0.6225, 0.8099, 0.651], ["Al", 0.1553, 0.8203, 0.892], ["N", 0.0105, 0.3155, 0.9062], ["O", 0.5219, 0.7142, 0.698], ["O", 0.3613, 0.5114, 0.9086], ["O", 0.0683, 0.8797, 0.702], ["O", 0.6771, 0.9202, 0.958], ["O", 0.0514, 0.3525, 0.8028], ["O", 0.1861, 0.1907, 0.7037], ["O", 0.4997, 0.5322, 0.9602], ["O", 0.3561, 0.1529, 0.8538], ["O", 0.3693, 0.2412, 0.6531], ["O", 0.0251, 0.3024, 0.6989], ["Al", 0.2769, 0.3032, 0.6739], ["O", 0.1669, 0.7764, 0.7513], ["O", 0.637, 0.6749, 0.8118], ["O", 0.3329, 0.6798, 0.6517], ["Al", 0.8474, 0.4971, 0.9445], ["O", 0.3277, 0.0242, 0.8015], ["O", 0.3277, 0.4413, 0.6991], ["O", 0.7759, 0.8255, 0.8518], ["O", 0.9658, 0.4999, 0.751], ["Al", 0.6838, 0.1599, 0.6715], ["Al", 0.4245, 0.5822, 0.7239], ["Al", 0.4629, 0.9809, 0.7202], ["N", 0.4825, 0.9788, 0.7582], ["O", 0.8253, 0.7446, 0.6511], ["Al", 0.9082, 0.8163, 0.8727], ["Al", 0.2333, 0.9068, 0.6858], ["Al", 0.4373, 0.8578, 0.8744], ["Al", 0.2848, 0.2633, 0.9374], ["Al", 0.1792, 0.6942, 0.8303], ["O", 0.3471, 0.4859, 0.7987], ["O", 0.1592, 0.6825, 0.9094], ["O", 0.0679, 0.9498, 0.8591], ["N", 0.0079, 0.4947, 0.9583], ["Al", 0.3236, 0.8863, 0.7786], ["N", 0.2476, 0.5287, 0.7437], ["Al", 0.1707, 0.66, 0.6638], ["O", 0.4497, 0.4701, 0.8544], ["O", 0.5597, 0.5152, 0.6537], ["Al", 0.8529, 0.0086, 0.9453]]}, "structure_after_r2scan": {"lattice_angstrom": [[9.567, 5.524, 0.0], [-9.567, 5.524, 0.0], [0.0, 0.0, 45.792]], "sites_fractional": [["Ga", 0.0002, 0.4977, 0.6102], ["Ga", 0.168, 0.8328, 0.6137], ["Ga", 0.0022, 0.9978, 0.6136], ["Ga", 0.1639, 0.3281, 0.6122], ["Ga", 0.3346, 0.666, 0.6111], ["Ga", 0.3364, 0.1721, 0.6126], ["Ga", 0.5088, 0.5031, 0.6124], ["Ga", 0.6638, 0.8323, 0.6121], ["Ga", 0.5018, 0.9985, 0.6132], ["Ga", 0.6694, 0.3283, 0.6114], ["Ga", 0.8361, 0.6785, 0.6145], ["Ga", 0.8348, 0.1651, 0.6123], ["N", 0.1672, 0.6646, 0.5975], ["N", 0.3371, 0.0046, 0.6], ["N", 0.1679, 0.1642, 0.5984], ["N", 0.3357, 0.4961, 0.6001], ["N", 0.4986, 0.8332, 0.5975], ["N", 0.5053, 0.3352, 0.5984], ["N", 0.6676, 0.6686, 0.5977], ["N", 0.8341, 0.9984, 0.5995], ["N", 0.6695, 0.164, 0.598], ["N", 0.8328, 0.5039, 0.6005], ["N", 0.0036, 0.8354, 0.5984], ["N", 0.9997, 0.3301, 0.5978], ["Ga", 0.1671, 0.6673, 0.5557], ["Ga", 0.3338, 0.0006, 0.5568], ["Ga", 0.1666, 0.1656, 0.556], ["Ga", 0.3338, 0.4994, 0.5565], ["Ga", 0.5001, 0.8338, 0.5556], ["Ga", 0.5004, 0.3336, 0.5559], ["Ga", 0.6671, 0.6671, 0.5558], ["Ga", 0.8336, 0.9996, 0.5565], ["Ga", 0.6669, 0.1657, 0.5557], ["Ga", 0.833, 0.5017, 0.5566], ["Ga", 0.0005, 0.8337, 0.5563], ["Ga", 0.9999, 0.3325, 0.5555], ["N", 0.0, 0.5, 0.542], ["N", 0.1667, 0.8333, 0.542], ["N", 0.0, 0.0, 0.542], ["N", 0.1667, 0.3333, 0.542], ["N", 0.3333, 0.6667, 0.542], ["N", 0.3333, 0.1667, 0.542], ["N", 0.5, 0.5, 0.542], ["N", 0.6667, 0.8333, 0.542], ["N", 0.5, 0.0, 0.542], ["N", 0.6667, 0.3333, 0.542], ["N", 0.8333, 0.6667, 0.542], ["N", 0.8333, 0.1667, 0.542], ["Ga", 0.0, 0.5, 0.4993], ["Ga", 0.1667, 0.8333, 0.4993], ["Ga", 0.0, 0.0, 0.4993], ["Ga", 0.1667, 0.3333, 0.4993], ["Ga", 0.3333, 0.6667, 0.4993], ["Ga", 0.3333, 0.1667, 0.4993], ["Ga", 0.5, 0.5, 0.4993], ["Ga", 0.6667, 0.8333, 0.4993], ["Ga", 0.5, 0.0, 0.4993], ["Ga", 0.6667, 0.3333, 0.4993], ["Ga", 0.8333, 0.6667, 0.4993], ["Ga", 0.8333, 0.1667, 0.4993], ["N", 0.1667, 0.6667, 0.4853], ["N", 0.3333, 1.0, 0.4853], ["N", 0.1667, 0.1667, 0.4853], ["N", 0.3333, 0.5, 0.4853], ["N", 0.5, 0.8333, 0.4853], ["N", 0.5, 0.3333, 0.4853], ["N", 0.6667, 0.6667, 0.4853], ["N", 0.8333, 1.0, 0.4853], ["N", 0.6667, 0.1667, 0.4853], ["N", 0.8333, 0.5, 0.4853], ["N", 0.0, 0.8333, 0.4853], ["N", 1.0, 0.3333, 0.4853], ["Ga", 0.1667, 0.6667, 0.4426], ["Ga", 0.3333, 1.0, 0.4426], ["Ga", 0.1667, 0.1667, 0.4426], ["Ga", 0.3333, 0.5, 0.4426], ["Ga", 0.5, 0.8333, 0.4426], ["Ga", 0.5, 0.3333, 0.4426], ["Ga", 0.6667, 0.6667, 0.4426], ["Ga", 0.8333, 1.0, 0.4426], ["Ga", 0.6667, 0.1667, 0.4426], ["Ga", 0.8333, 0.5, 0.4426], ["Ga", 0.0, 0.8333, 0.4426], ["Ga", 1.0, 0.3333, 0.4426], ["N", 0.0, 0.5, 0.4286], ["N", 0.1667, 0.8333, 0.4286], ["N", 0.0, 0.0, 0.4286], ["N", 0.1667, 0.3333, 0.4286], ["N", 0.3333, 0.6667, 0.4286], ["N", 0.3333, 0.1667, 0.4286], ["N", 0.5, 0.5, 0.4286], ["N", 0.6667, 0.8333, 0.4286], ["N", 0.5, 0.0, 0.4286], ["N", 0.6667, 0.3333, 0.4286], ["N", 0.8333, 0.6667, 0.4286], ["N", 0.8333, 0.1667, 0.4286], ["Ga", 0.0, 0.5, 0.3858], ["Ga", 0.1667, 0.8333, 0.3858], ["Ga", 0.0, 0.0, 0.3858], ["Ga", 0.1667, 0.3333, 0.3858], ["Ga", 0.3333, 0.6667, 0.3858], ["Ga", 0.3333, 0.1667, 0.3858], ["Ga", 0.5, 0.5, 0.3858], ["Ga", 0.6667, 0.8333, 0.3858], ["Ga", 0.5, 0.0, 0.3858], ["Ga", 0.6667, 0.3333, 0.3858], ["Ga", 0.8333, 0.6667, 0.3858], ["Ga", 0.8333, 0.1667, 0.3858], ["N", 0.1667, 0.6667, 0.3719], ["N", 0.3333, 1.0, 0.3719], ["N", 0.1667, 0.1667, 0.3719], ["N", 0.3333, 0.5, 0.3719], ["N", 0.5, 0.8333, 0.3719], ["N", 0.5, 0.3333, 0.3719], ["N", 0.6667, 0.6667, 0.3719], ["N", 0.8333, 1.0, 0.3719], ["N", 0.6667, 0.1667, 0.3719], ["N", 0.8333, 0.5, 0.3719], ["N", 0.0, 0.8333, 0.3719], ["N", 1.0, 0.3333, 0.3719], ["H", 0.3333, 1.0, 0.3496], ["H", 0.1667, 0.1667, 0.3496], ["H", 0.3333, 0.5, 0.3496], ["H", 0.5, 0.8333, 0.3496], ["H", 0.6667, 0.6667, 0.3496], ["H", 0.6667, 0.1667, 0.3496], ["H", 0.8333, 0.5, 0.3496], ["H", 0.0, 0.8333, 0.3496], ["H", 1.0, 0.3333, 0.3496], ["Ga", 0.9982, 0.4966, 0.0004], ["Ga", 0.1633, 0.8318, 0.0011], ["Ga", 0.9956, 0.9937, 0.0017], ["Ga", 0.1734, 0.3361, 0.9992], ["Ga", 0.33, 0.6676, 0.0018], ["Ga", 0.3261, 0.1631, 0.0011], ["Ga", 0.5023, 0.5064, 0.9992], ["Ga", 0.6612, 0.841, 0.9979], ["Ga", 0.4967, 0.008, 0.9969], ["Ga", 0.664, 0.3311, 0.0008], ["Ga", 0.8316, 0.663, 0.0003], ["Ga", 0.8393, 0.1683, 0.0011], ["N", 0.1632, 0.6652, 0.0149], ["N", 0.3303, 0.0003, 0.0148], ["N", 0.1606, 0.1644, 0.0142], ["N", 0.3352, 0.5032, 0.0149], ["N", 0.4964, 0.8382, 0.0127], ["N", 0.4961, 0.3335, 0.0129], ["N", 0.6696, 0.675, 0.0124], ["N", 0.8306, 0.998, 0.0143], ["N", 0.6695, 0.1665, 0.0133], ["N", 0.8311, 0.4979, 0.0147], ["N", 0.9964, 0.8292, 0.0151], ["N", 0.005, 0.3344, 0.0145], ["Ga", 0.1661, 0.6664, 0.0571], ["Ga", 0.3335, 0.9999, 0.0568], ["Ga", 0.1658, 0.1669, 0.0568], ["Ga", 0.3334, 0.5002, 0.0569], ["Ga", 0.5, 0.8347, 0.0559], ["Ga", 0.4994, 0.3337, 0.0562], ["Ga", 0.6674, 0.6686, 0.0558], ["Ga", 0.8326, 0.9994, 0.0568], ["Ga", 0.6668, 0.1661, 0.0562], ["Ga", 0.8335, 0.5, 0.0569], ["Ga", 0.9997, 0.8325, 0.0572], ["Ga", 0.0013, 0.3338, 0.0567], ["N", 0.0, 0.5, 0.0707], ["N", 0.1667, 0.8333, 0.0707], ["N", 0.0, 0.0, 0.0707], ["N", 0.1667, 0.3333, 0.0707], ["N", 0.3333, 0.6667, 0.0707], ["N", 0.3333, 0.1667, 0.0707], ["N", 0.5, 0.5, 0.0707], ["N", 0.6667, 0.8333, 0.0707], ["N", 0.5, 0.0, 0.0707], ["N", 0.6667, 0.3333, 0.0707], ["N", 0.8333, 0.6667, 0.0707], ["N", 0.8333, 0.1667, 0.0707], ["Ga", 0.0, 0.5, 0.1134], ["Ga", 0.1667, 0.8333, 0.1134], ["Ga", 0.0, 0.0, 0.1134], ["Ga", 0.1667, 0.3333, 0.1134], ["Ga", 0.3333, 0.6667, 0.1134], ["Ga", 0.3333, 0.1667, 0.1134], ["Ga", 0.5, 0.5, 0.1134], ["Ga", 0.6667, 0.8333, 0.1134], ["Ga", 0.5, 0.0, 0.1134], ["Ga", 0.6667, 0.3333, 0.1134], ["Ga", 0.8333, 0.6667, 0.1134], ["Ga", 0.8333, 0.1667, 0.1134], ["N", 0.1667, 0.6667, 0.1274], ["N", 0.3333, 1.0, 0.1274], ["N", 0.1667, 0.1667, 0.1274], ["N", 0.3333, 0.5, 0.1274], ["N", 0.5, 0.8333, 0.1274], ["N", 0.5, 0.3333, 0.1274], ["N", 0.6667, 0.6667, 0.1274], ["N", 0.8333, 1.0, 0.1274], ["N", 0.6667, 0.1667, 0.1274], ["N", 0.8333, 0.5, 0.1274], ["N", 0.0, 0.8333, 0.1274], ["N", 1.0, 0.3333, 0.1274], ["Ga", 0.1667, 0.6667, 0.1701], ["Ga", 0.3333, 1.0, 0.1701], ["Ga", 0.1667, 0.1667, 0.1701], ["Ga", 0.3333, 0.5, 0.1701], ["Ga", 0.5, 0.8333, 0.1701], ["Ga", 0.5, 0.3333, 0.1701], ["Ga", 0.6667, 0.6667, 0.1701], ["Ga", 0.8333, 1.0, 0.1701], ["Ga", 0.6667, 0.1667, 0.1701], ["Ga", 0.8333, 0.5, 0.1701], ["Ga", 0.0, 0.8333, 0.1701], ["Ga", 1.0, 0.3333, 0.1701], ["N", 0.0, 0.5, 0.1841], ["N", 0.1667, 0.8333, 0.1841], ["N", 0.0, 0.0, 0.1841], ["N", 0.1667, 0.3333, 0.1841], ["N", 0.3333, 0.6667, 0.1841], ["N", 0.3333, 0.1667, 0.1841], ["N", 0.5, 0.5, 0.1841], ["N", 0.6667, 0.8333, 0.1841], ["N", 0.5, 0.0, 0.1841], ["N", 0.6667, 0.3333, 0.1841], ["N", 0.8333, 0.6667, 0.1841], ["N", 0.8333, 0.1667, 0.1841], ["Ga", 0.0, 0.5, 0.2269], ["Ga", 0.1667, 0.8333, 0.2269], ["Ga", 0.0, 0.0, 0.2269], ["Ga", 0.1667, 0.3333, 0.2269], ["Ga", 0.3333, 0.6667, 0.2269], ["Ga", 0.3333, 0.1667, 0.2269], ["Ga", 0.5, 0.5, 0.2269], ["Ga", 0.6667, 0.8333, 0.2269], ["Ga", 0.5, 0.0, 0.2269], ["Ga", 0.6667, 0.3333, 0.2269], ["Ga", 0.8333, 0.6667, 0.2269], ["Ga", 0.8333, 0.1667, 0.2269], ["N", 0.1667, 0.6667, 0.2408], ["N", 0.3333, 1.0, 0.2408], ["N", 0.1667, 0.1667, 0.2408], ["N", 0.3333, 0.5, 0.2408], ["N", 0.5, 0.8333, 0.2408], ["N", 0.5, 0.3333, 0.2408], ["N", 0.6667, 0.6667, 0.2408], ["N", 0.8333, 1.0, 0.2408], ["N", 0.6667, 0.1667, 0.2408], ["N", 0.8333, 0.5, 0.2408], ["N", 0.0, 0.8333, 0.2408], ["N", 1.0, 0.3333, 0.2408], ["H", 0.3333, 1.0, 0.2631], ["H", 0.1667, 0.1667, 0.2631], ["H", 0.3333, 0.5, 0.2631], ["H", 0.5, 0.8333, 0.2631], ["H", 0.6667, 0.6667, 0.2631], ["H", 0.6667, 0.1667, 0.2631], ["H", 0.8333, 0.5, 0.2631], ["H", 0.0, 0.8333, 0.2631], ["H", 1.0, 0.3333, 0.2631], ["Al", 0.3535, 0.534, 0.9465], ["O", 0.8309, 0.2352, 0.8587], ["O", 0.7656, 0.7226, 0.7015], ["Al", 0.7976, 0.3173, 0.7391], ["O", 0.8748, 0.0071, 0.6974], ["N", 0.5146, 0.0006, 0.8483], ["O", 0.0308, 0.5069, 0.842], ["Al", 0.6585, 0.352, 0.8031], ["Al", 0.512, 0.524, 0.7886], ["Al", 0.3053, 0.1423, 0.8896], ["O", 0.4825, 0.7378, 0.8529], ["Al", 0.3035, 0.9896, 0.946], ["O", 0.6234, 0.0216, 0.7025], ["Al", 0.9933, 0.1314, 0.8909], ["O", 0.1229, 0.0076, 0.7541], ["N", 0.7745, 0.4113, 0.908], ["O", 0.7998, 0.5168, 0.7974], ["Al", 0.9148, 0.8669, 0.6807], ["Al", 0.6669, 0.1799, 0.8414], ["Al", 0.5386, 0.3717, 0.74], ["Al", 0.0493, 0.8384, 0.7401], ["O", 0.8548, 0.6471, 0.9592], ["O", 0.8825, 0.6386, 0.8597], ["O", 0.3454, 0.8265, 0.6964], ["Al", 0.3452, 0.9915, 0.8408], ["Al", 0.5055, 0.856, 0.8231], ["N", 0.4493, 0.286, 0.9139], ["O", 0.7405, 0.8729, 0.747], ["O", 0.6678, 0.3428, 0.7546], ["O", 0.3058, 0.6545, 0.9604], ["N", 0.1612, 0.8074, 0.653], ["Al", 0.9774, 0.1479, 0.6724], ["Al", 0.9381, 0.6087, 0.7744], ["Al", 0.0687, 0.1015, 0.7791], ["Al", 0.3498, 0.1835, 0.793], ["Al", 0.1309, 0.5936, 0.736], ["O", 0.5188, 0.3387, 0.7033], ["N", 0.2468, 0.8138, 0.859], ["O", 0.1398, 0.2866, 0.6518], ["Al", 0.7266, 0.7141, 0.7391], ["O", 0.3259, 0.762, 0.8061], ["O", 0.0873, 0.5763, 0.6989], ["N", 0.6621, 0.937, 0.8029], ["Al", 0.5873, 0.6504, 0.8516], ["Al", 0.6447, 0.6797, 0.6719], ["N", 0.2006, 0.1875, 0.8097], ["Al", 0.7593, 0.0071, 0.7247], ["Al", 0.162, 0.333, 0.7215], ["Al", 0.9619, 0.4043, 0.684], ["O", 0.9503, 0.938, 0.9617], ["O", 0.6766, 0.1469, 0.9155], ["O", 0.0018, 0.0117, 0.6539], ["O", 0.1844, 0.3993, 0.8543], ["Al", 0.0053, 0.3246, 0.84], ["Al", 0.2915, 0.3639, 0.8309], ["Al", 0.4729, 0.4439, 0.8929], ["Al", 0.5402, 0.3466, 0.667], ["O", 0.5333, 0.9951, 0.6529], ["Al", 0.9853, 0.8107, 0.9447], ["N", 0.702, 0.3705, 0.8438], ["N", 0.2012, 0.3547, 0.9572], ["O", 0.6442, 0.5792, 0.8846], ["O", 0.8625, 0.9915, 0.9088], ["N", 0.551, 0.5496, 0.7483], ["O", 0.2767, 0.1275, 0.9612], ["Al", 0.4791, 0.8137, 0.672], ["Al", 0.1565, 0.6618, 0.9461], ["Al", 0.026, 0.3344, 0.9456], ["O", 0.0465, 0.6824, 0.8055], ["N", 0.1831, 0.2053, 0.9006], ["O", 0.8392, 0.1745, 0.654], ["O", 0.7922, 0.3114, 0.6994], ["N", 0.1517, 0.8229, 0.9596], ["Al", 0.1761, 0.4038, 0.7783], ["O", 0.6584, 0.1915, 0.8017], ["Al", 0.6449, 0.0535, 0.778], ["O", 0.3379, 0.0387, 0.7094], ["N", 0.4804, 0.04, 0.957], ["Al", 0.1874, 0.3794, 0.892], ["Al", 0.7371, 0.4851, 0.8758], ["O", 0.3736, 0.2296, 0.7541], ["Al", 0.0615, 0.0539, 0.8341], ["O", 0.9429, 0.9685, 0.8027], ["O", 0.6846, 0.3522, 0.9611], ["O", 0.6453, 0.2841, 0.652], ["Al", 0.8298, 0.2827, 0.8959], ["Al", 0.2565, 0.1193, 0.7279], ["Al", 0.7606, 0.8576, 0.8131], ["O", 0.8986, 0.1709, 0.9618], ["O", 0.7781, 0.1493, 0.7492], ["O", 0.8863, 0.7135, 0.7533], ["O", 0.979, 0.7974, 0.9065], ["O", 0.0215, 0.4915, 0.6501], ["O", 0.5009, 0.3559, 0.7989], ["Al", 0.6024, 0.26, 0.9277], ["Al", 0.8913, 0.5358, 0.8312], ["O", 0.4707, 0.849, 0.91], ["Al", 0.5738, 0.9774, 0.9339], ["O", 0.1115, 0.2453, 0.7558], ["O", 0.9938, 0.1452, 0.8525], ["O", 0.2638, 0.9825, 0.9081], ["O", 0.6178, 0.8026, 0.6512], ["Al", 0.1447, 0.8091, 0.8914], ["N", 0.0042, 0.3054, 0.9059], ["O", 0.5135, 0.7025, 0.6979], ["O", 0.3536, 0.4985, 0.9082], ["O", 0.0605, 0.8687, 0.7023], ["O", 0.6708, 0.9152, 0.9583], ["O", 0.0388, 0.3362, 0.8024], ["O", 0.1773, 0.1788, 0.7032], ["O", 0.4996, 0.5398, 0.9606], ["O", 0.3472, 0.1392, 0.8539], ["O", 0.3654, 0.2336, 0.6527], ["O", 0.0195, 0.2945, 0.6986], ["Al", 0.2726, 0.2935, 0.6742], ["O", 0.1584, 0.7633, 0.7515], ["O", 0.6267, 0.6605, 0.8115], ["O", 0.3289, 0.6741, 0.6515], ["Al", 0.8409, 0.4885, 0.9442], ["O", 0.3186, 0.0095, 0.8013], ["O", 0.3206, 0.4305, 0.6994], ["O", 0.7663, 0.8106, 0.8516], ["O", 0.9555, 0.4856, 0.7506], ["Al", 0.6797, 0.1518, 0.6719], ["Al", 0.4162, 0.5711, 0.7241], ["Al", 0.4555, 0.9702, 0.7203], ["N", 0.4749, 0.963, 0.7581], ["O", 0.8198, 0.7361, 0.6514], ["Al", 0.8987, 0.8001, 0.8716], ["Al", 0.2257, 0.8975, 0.6861], ["Al", 0.4273, 0.8441, 0.8745], ["Al", 0.276, 0.2527, 0.9369], ["Al", 0.1696, 0.6796, 0.8303], ["O", 0.3365, 0.4703, 0.7985], ["O", 0.142, 0.6698, 0.9096], ["O", 0.0584, 0.9335, 0.8584], ["N", 0.0012, 0.486, 0.9584], ["Al", 0.3163, 0.8726, 0.7785], ["N", 0.2382, 0.5148, 0.7438], ["Al", 0.1674, 0.6535, 0.6644], ["O", 0.4405, 0.4557, 0.8541], ["O", 0.555, 0.5076, 0.6535], ["Al", 0.8461, 0.0023, 0.9455]]}, "definitions": "The barrier for holes is the channel's valence edge less the insulator's, and that for electrons is the insulator's conduction edge less the channel's. By our own rule, the glass's valence edge passes over one filled level for every 20 anions, which in oxides usually puts it 0.2 to 0.7 eV under the highest, and with nitrogen can put it further. Its conduction edge passes over up to as many empty levels that are spread over fewer than ten atoms.", "run_times": ["r²SCAN and HSE06 on the channel's crystal (4 atoms): 11 s on 16 vCPUs (Intel Xeon).", "melt, quench and vibrations of the glass with PET-MAD, 6 runs (130 atoms): 1,934 to 3,005 s each on 4 vCPUs (AMD EPYC).", "r²SCAN relaxation of the glass in the DFT code, 6 runs (130 atoms): 76 to 394 s each on 16 vCPUs (AMD EPYC, Intel Xeon).", "levels of the glass in the DFT code, once with HSE06 and twice with dielectric-dependent PBE0, 6 runs (130 atoms): 138 to 437 s each on 16 vCPUs (AMD EPYC, Intel Xeon).", "melt and quench of the insulator on the channel with PET-MAD, 10 runs (311 atoms): 803 to 2,347 s each on 16 vCPUs (AMD EPYC, Intel Xeon).", "r²SCAN relaxation of the stack in the DFT code, 10 runs (401 atoms): 290 to 857 s each on 16 vCPUs (AMD EPYC, Intel Xeon)."]}